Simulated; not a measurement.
{"formula": "Zr2NbTe4", "space_group": "C2/m", "property": "altermagnetism and spin splitting", "method": {"name": "r²SCAN+rVV10", "program": "dft", "known_error": "Its classing of a given order agreed with a second analysis for all 137 antiferromagnets in our tests, so it is as sure as the calculated order and structure."}, "notes": ["The values leave out spin–orbit coupling.", "The remaining notes are on the crystal's structure and ground state.", "r²SCAN+rVV10 can give a metal moments that are too large, or that the real one lacks, and can choose the wrong order."], "caution": "The crystal's structure or ground state is in some doubt; see the notes after the results.", "structure": {"cell": {"a": 15.111, "b": 3.878, "c": 7.141, "beta": 117.14}, "sites": [["Zr", "4i", 0.2511, 0, 0.2907], ["Nb", "2a", 0, 0, 0], ["Te", "4i", 0.1055, 0, 0.4437], ["Te", "4i", 0.3697, 0, 0.0423]], "relaxed_in": "r²SCAN+rVV10", "starting_structure": "a calculated one from the Alexandria database"}, "values": {"is_altermagnet": false, "largest_spin_moment_within_a_sphere_μB": 1.28}, "ground_state": {"method": "r²SCAN+rVV10", "program": "dft", "energy_above_hull_meV_per_atom": 58, "magnetic_order": "antiferromagnetic"}, "notes_on_the_results": {"notes": ["In the calculated order, spins are opposed in all of the Nb–Nb pairs at 3.88 Å. The real crystal's pattern can be another.", "It isn't an altermagnet, since a translation takes one spin's atoms to the other's, which makes the two spins' bands the same at every k-point. None of the orders that were searched is one.", "The remaining notes are on the crystal's structure and ground state.", "In its magnetic order, a distortion shifts atoms by up to 0.01 Å, which is averaged out in the structure that is given."]}}